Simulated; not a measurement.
{"material": "amorphous SiO₂/largely crystalline HfO₂ with an oxide layer of 50% Dy and 50% W", "family": "dipole layers between amorphous silica and largely crystalline hafnia", "design": {"dopant": "Dy", "codopant": "W", "share": 50}, "added_cations_1e14_per_cm2": {"Dy": 3.63, "W": 3.63}, "method": "Learned potentials made this structure. NEP89 quenched the two films, and PET-MAD relaxed them, and then, with every mass set to 25 u, melted the middle of the stack at 5000 K, held it at 3200 K for 4.5 ps, cooled it to 1400 K in 9 ps and then to 100 K, and relaxed it. r²SCAN in our DFT code at 500 eV (PAW, Γ point, dipole correction) then relaxed it for up to 12 steps, towards 0.12 eV/Å. Atoms tagged 0 stayed where the potentials put them, and those tagged 2 moved as one body. The undoped stacks' and crystalline oxides' values were calculated beforehand in our DFT code, with the same PAW files. A threshold shift is the vacuum step of a blank, which is the same stack with a layer of HfO₂, less this stack's. The learned potential is poor for open 4f shells, so it melted Y in place of Dy, and only the DFT relaxation tells the two apart. There Dy is trivalent, with its 4f electrons held in the core, so their levels are left out of the gap.", "check_against_measurements": "This method missed its check: for six elements, differences between mean shifts were 0.32 V off, where 0.25 was allowed and predicting no change gives 0.44. That supports a large change's direction, and not its size. The other quantities are unchecked. Measured with Dy alone, in other stacks: about −0.25 V from a 1 nm cap, of which an unknown share reached the interface (Van Elshocht et al., Journal of Vacuum Science and Technology B 27, 209, 2009). No measured shift was compared for W.", "limits": "There is no silicon channel, gate metal or fixed charge, and the layer was put at the interface by hand. The potentials have no explicit long-range electrostatics. PET-MAD's energies favour large dipoles more than r²SCAN's do, so it probably exaggerates differences between layers. The slab's free faces can set its gap. The melt's height is fixed by an assumed volume for each oxide, which the added thickness mostly repeats.", "note": "This is one small glass. Its step scatters from glass to glass by 0.6 to 1.2 V, depending on the layer, so only the mean of many is a prediction. A state's shares are as our DFT code divides it among the atoms, and another division would give other shares.", "caution": "Some of these results are doubtful; see the notes after them.", "zero_of_the_shifts": "The blank only adds HfO₂ to HfO₂, which should shift nothing, yet its vacuum step lies 0.26 ± 0.05 V from that of the stack with no layer, for an unknown cause. So the zero of these shifts is unsure by about that much, and those from the blank were mostly more negative than the measured ones.", "threshold_shift_of_all_cells_V": {"mean": -0.297, "standard_error": 0.073, "cells": 128, "mean_from_the_stack_with_no_layer": -0.032}, "r2SCAN": {"vacuum_step_hafnia_less_silica_eV": -0.189, "slab_gap_eV": 2.181, "highest_filled_state_shares": {"Si": 0.0, "O": 0.96, "Hf": 0.04, "W": 0.0, "Dy": 0.0}, "lowest_empty_state_shares": {"Si": 0.01, "O": 0.42, "Hf": 0.0, "W": 0.55, "Dy": 0.01}, "threshold_shift_V": -1.903, "largest_force_left_eV_per_angstrom": 0.101, "dopants": {"Dy": {"effective_coordination_number": 5.16, "oxygen_bond_angstrom": 2.237, "share_of_its_oxygens_on_Si": 0.15, "share_of_its_oxygens_on_Hf": 0.45}, "W": {"effective_coordination_number": 4.7, "oxygen_bond_angstrom": 1.843, "share_of_its_oxygens_on_Si": 0.16, "share_of_its_oxygens_on_Hf": 0.47}}, "Si_O_Si_bridges": 45, "oxygens_on_one_Si": 6, "O_O_bonds": 0}, "structure_from_the_learned_potentials": {"cell_angstrom": [10.5, 10.5, 30.0], "elements": "Si O Si Si Si O O O O Si O O Si O O O O O Si O O Si O O Si Si O Si O Si O O O O Si O O Si O Si O O O Si Si O Si Si Si O Si O O O Si O O O O O O O O Si O O O O O Si O O O Hf Hf Hf Hf Hf Hf O Hf O Hf O O O O O Hf Hf O O O O Hf O O O Hf O O O O O Hf O O O O Hf Hf Hf Hf O O O O O O O O Hf O Hf O O O Hf O O O O Hf O O O O Hf O Hf O O Hf O W O O Dy O W O O W O O O O Dy O O Dy W O O O Dy O O O O", "tags": "11110110001110111110001100100110001001000111100100111100011001000011011112122121111121212221122221111212121121221211221111211221112211222222122211111111111111111111111111", "positions_angstrom": [[9.719, 8.281, 11.872], [9.991, 9.868, 11.815], [6.268, 9.828, 11.182], [2.149, 6.964, 9.468], [8.864, 7.868, 6.399], [9.166, 1.851, 12.445], [1.304, 5.636, 10.044], [5.533, 2.681, 6.736], [7.373, 4.471, 6.096], [2.384, 2.802, 8.952], [3.221, 7.214, 13.297], [9.499, 4.323, 10.392], [5.18, 4.35, 11.749], [10.433, 10.126, 8.627], [3.407, 10.172, 10.335], [8.842, 1.042, 9.934], [9.305, 7.81, 10.38], [3.58, 2.05, 9.719], [7.931, 7.571, 9.493], [9.747, 3.645, 5.448], [7.304, 3.575, 8.54], [9.928, 2.061, 5.828], [3.674, 3.944, 12.162], [0.527, 7.607, 12.597], [4.35, 5.27, 8.856], [6.373, 3.944, 7.247], [2.364, 7.818, 10.822], [0.784, 9.171, 7.615], [3.167, 4.187, 8.737], [4.449, 6.299, 13.863], [1.198, 3.692, 12.132], [6.188, 0.344, 5.718], [8.029, 0.079, 7.563], [1.421, 7.861, 8.301], [0.631, 4.226, 10.659], [2.064, 2.247, 7.489], [4.922, 0.519, 8.07], [2.579, 2.948, 12.806], [10.311, 8.581, 6.478], [8.949, 4.845, 6.229], [3.718, 6.763, 8.936], [5.82, 7.048, 14.617], [8.452, 6.838, 15.524], [8.49, 4.624, 9.115], [4.41, 0.704, 9.553], [1.906, 10.106, 6.932], [2.13, 1.106, 6.355], [8.936, 0.601, 11.508], [5.07, 1.144, 6.57], [5.334, 5.141, 7.588], [3.475, 10.402, 11.962], [4.984, 9.702, 12.24], [5.829, 0.614, 10.313], [7.671, 5.97, 9.586], [7.746, 10.481, 5.957], [3.649, 1.097, 5.772], [9.071, 6.394, 5.724], [5.168, 4.861, 10.212], [2.661, 2.878, 14.412], [9.815, 1.931, 7.457], [0.899, 1.515, 5.357], [3.022, 1.414, 12.322], [9.45, 4.824, 7.786], [9.256, 0.728, 8.395], [8.181, 7.773, 7.884], [7.981, 8.925, 5.517], [5.386, 5.752, 12.643], [8.438, 7.735, 12.825], [8.751, 1.072, 5.24], [2.114, 7.953, 12.382], [6.766, 8.522, 10.242], [1.019, 2.954, 9.731], [1.605, 6.51, 21.187], [6.953, 9.159, 24.331], [5.969, 7.438, 17.098], [8.703, 6.575, 23.232], [5.201, 1.323, 23.229], [3.524, 1.695, 19.991], [5.201, 6.573, 23.233], [2.663, 1.626, 18.144], [7.279, 3.384, 20.934], [6.904, 9.007, 16.007], [5.789, 3.858, 18.179], [5.2, 5.588, 17.292], [1.7, 10.454, 24.7], [5.36, 7.989, 18.878], [10.456, 5.166, 22.753], [1.834, 1.519, 21.078], [10.452, 9.162, 24.332], [1.701, 6.573, 23.236], [10.449, 10.416, 22.748], [4.722, 2.728, 16.899], [2.014, 9.413, 17.696], [3.45, 10.411, 22.745], [10.452, 3.91, 24.334], [6.953, 2.436, 22.942], [1.7, 2.76, 24.757], [4.13, 3.668, 19.659], [10.399, 5.576, 20.411], [10.416, 0.145, 19.877], [9.187, 3.903, 20.737], [8.703, 8.011, 24.759], [7.646, 7.09, 18.21], [5.201, 10.452, 24.702], [2.938, 5.885, 16.793], [10.453, 7.692, 22.941], [9.45, 9.528, 16.748], [9.024, 1.59, 16.992], [8.7, 10.452, 24.706], [3.402, 8.635, 18.914], [8.703, 1.324, 23.231], [3.452, 9.16, 24.33], [0.392, 8.994, 20.817], [1.702, 8.013, 24.76], [5.327, 1.626, 21.163], [8.502, 1.538, 21.117], [6.954, 10.41, 22.746], [3.451, 7.686, 22.944], [1.351, 4.102, 20.433], [7.28, 9.03, 20.422], [5.01, 6.45, 21.074], [6.543, 0.292, 20.077], [10.452, 2.444, 22.939], [6.872, 7.081, 20.148], [10.483, 2.602, 18.6], [6.953, 7.686, 22.942], [8.699, 5.202, 24.703], [3.238, 5.354, 20.545], [7.576, 3.895, 17.078], [6.711, 4.906, 19.76], [5.202, 2.76, 24.756], [3.448, 5.159, 22.75], [10.484, 2.277, 20.552], [2.255, 9.053, 20.477], [6.95, 5.16, 22.748], [3.451, 2.437, 22.942], [5.2, 5.201, 24.706], [3.451, 3.908, 24.333], [8.704, 2.761, 24.759], [1.699, 1.325, 23.228], [6.798, 2.374, 19.28], [5.202, 8.011, 24.756], [6.952, 3.908, 24.331], [1.702, 5.203, 24.712], [9.329, 3.517, 17.31], [3.977, 7.971, 16.657], [1.532, 1.007, 15.927], [0.476, 0.549, 17.763], [2.408, 9.504, 12.845], [7.586, 6.652, 14.046], [7.91, 4.986, 13.689], [1.301, 6.878, 16.387], [3.021, 2.2, 16.248], [4.524, 10.436, 19.48], [7.407, 1.01, 15.079], [8.666, 6.54, 21.135], [3.802, 5.435, 14.986], [2.722, 9.515, 15.659], [6.254, 3.274, 12.223], [10.426, 7.596, 19.48], [7.711, 2.682, 13.663], [7.857, 10.481, 16.504], [2.424, 3.937, 16.8], [3.994, 0.708, 15.612], [7.548, 10.349, 12.0], [9.885, 7.245, 17.4], [9.955, 3.835, 15.746], [2.993, 6.486, 18.863], [9.856, 5.092, 18.289], [7.004, 0.157, 18.051]]}, "structure_after_r2SCAN": {"cell_angstrom": [10.5, 10.5, 30.0], "elements": "Si O Si Si Si O O O O Si O O Si O O O O O Si O O Si O O Si Si O Si O Si O O O O Si O O Si O Si O O O Si Si O Si Si Si O Si O O O Si O O O O O O O O Si O O O O O Si O O O Hf Hf Hf Hf Hf Hf O Hf O Hf O O O O O Hf Hf O O O O Hf O O O Hf O O O O O Hf O O O O Hf Hf Hf Hf O O O O O O O O Hf O Hf O O O Hf O O O O Hf O O O O Hf O Hf O O Hf O W O O Dy O W O O W O O O O Dy O O Dy W O O O Dy O O O O", "tags": "11110110001110111110001100100110001001000111100100111100011001000011011112122121111121212221122221111212121121221211221111211221112211222222122211111111111111111111111111", "positions_angstrom": [[9.663, 8.419, 11.836], [10.01, 9.988, 11.758], [6.288, 9.893, 11.175], [2.147, 6.98, 9.446], [8.864, 7.868, 6.399], [9.217, 1.96, 12.415], [1.304, 5.66, 10.007], [5.533, 2.681, 6.736], [7.373, 4.471, 6.096], [2.384, 2.802, 8.952], [3.152, 7.211, 13.021], [9.491, 4.356, 10.374], [5.244, 4.388, 11.712], [10.433, 10.126, 8.627], [3.433, 10.185, 10.333], [8.841, 1.116, 9.904], [9.283, 7.879, 10.36], [3.566, 2.048, 9.717], [7.914, 7.604, 9.491], [9.747, 3.645, 5.448], [7.304, 3.575, 8.54], [9.928, 2.061, 5.828], [3.742, 3.901, 12.034], [0.445, 7.715, 12.565], [4.35, 5.27, 8.856], [6.373, 3.944, 7.247], [2.224, 7.949, 10.719], [0.784, 9.171, 7.615], [3.167, 4.187, 8.737], [4.322, 6.371, 13.742], [1.222, 3.753, 12.037], [6.188, 0.344, 5.718], [8.029, 0.079, 7.563], [1.421, 7.861, 8.301], [0.62, 4.259, 10.594], [2.064, 2.247, 7.489], [4.922, 0.519, 8.07], [2.584, 3.009, 12.691], [10.311, 8.581, 6.478], [8.949, 4.845, 6.229], [3.718, 6.763, 8.936], [5.605, 7.215, 14.486], [8.218, 7.049, 15.407], [8.474, 4.645, 9.112], [4.421, 0.721, 9.553], [1.906, 10.106, 6.932], [2.13, 1.106, 6.355], [8.939, 0.716, 11.49], [5.07, 1.144, 6.57], [5.334, 5.141, 7.588], [3.497, 10.437, 11.959], [5.005, 9.75, 12.235], [5.833, 0.68, 10.311], [7.668, 5.999, 9.58], [7.746, 10.481, 5.957], [3.649, 1.097, 5.772], [9.071, 6.394, 5.724], [5.216, 4.888, 10.171], [2.559, 3.069, 14.275], [9.815, 1.931, 7.457], [0.899, 1.515, 5.357], [3.019, 1.437, 12.32], [9.45, 4.824, 7.786], [9.256, 0.728, 8.395], [8.181, 7.773, 7.884], [7.981, 8.925, 5.517], [5.324, 5.801, 12.59], [8.345, 8.006, 12.78], [8.751, 1.072, 5.24], [2.018, 8.029, 12.284], [6.752, 8.574, 10.22], [0.994, 2.974, 9.677], [1.126, 6.848, 20.887], [6.44, 9.517, 24.025], [5.527, 7.81, 16.86], [8.19, 6.933, 22.926], [4.687, 1.681, 22.924], [3.023, 2.047, 19.766], [4.687, 6.931, 22.928], [2.122, 1.936, 17.942], [6.802, 3.745, 20.672], [6.542, 9.279, 15.694], [5.337, 4.242, 17.965], [4.741, 5.965, 17.106], [1.186, 10.812, 24.395], [4.874, 8.383, 18.619], [9.942, 5.524, 22.447], [1.31, 1.873, 20.791], [9.939, 9.52, 24.026], [1.187, 6.931, 22.931], [9.935, 10.774, 22.442], [4.304, 3.028, 16.75], [1.421, 9.666, 17.411], [2.936, 10.769, 22.44], [9.939, 4.268, 24.028], [6.439, 2.794, 22.636], [1.186, 3.118, 24.452], [3.631, 4.019, 19.402], [9.909, 5.95, 20.122], [9.917, 0.531, 19.551], [8.685, 4.289, 20.392], [8.19, 8.369, 24.453], [7.189, 7.471, 17.967], [4.687, 10.81, 24.397], [2.529, 6.155, 16.526], [9.939, 8.05, 22.636], [9.039, 9.892, 16.432], [8.546, 1.963, 16.63], [8.186, 10.81, 24.401], [2.891, 8.98, 18.621], [8.189, 1.682, 22.926], [2.939, 9.517, 24.024], [-0.126, 9.412, 20.531], [1.188, 8.371, 24.454], [4.837, 1.975, 20.857], [8.023, 1.926, 20.829], [6.44, 10.767, 22.44], [2.937, 8.044, 22.639], [0.818, 4.446, 20.12], [6.849, 9.444, 20.09], [4.488, 6.825, 20.766], [6.015, 0.654, 19.707], [9.938, 2.802, 22.633], [6.398, 7.49, 19.873], [9.969, 2.977, 18.272], [6.439, 8.044, 22.637], [8.185, 5.56, 24.398], [2.763, 5.726, 20.26], [7.135, 4.28, 16.827], [6.223, 5.281, 19.523], [4.688, 3.118, 24.45], [2.934, 5.517, 22.444], [9.986, 2.663, 20.244], [1.737, 9.424, 20.174], [6.436, 5.518, 22.442], [2.937, 2.795, 22.637], [4.686, 5.559, 24.4], [2.937, 4.266, 24.028], [8.19, 3.118, 24.454], [1.185, 1.683, 22.922], [6.331, 2.738, 19.009], [4.688, 8.369, 24.451], [6.438, 4.266, 24.026], [1.188, 5.561, 24.407], [8.885, 3.903, 16.98], [3.534, 8.312, 16.388], [1.114, 1.332, 15.634], [-0.013, 0.923, 17.438], [2.381, 9.553, 12.799], [7.4, 6.906, 13.911], [7.828, 5.306, 13.466], [0.943, 7.196, 16.015], [2.638, 2.46, 16.113], [4.004, 10.804, 19.16], [7.018, 1.246, 14.695], [8.173, 6.918, 20.838], [3.564, 5.573, 14.838], [2.229, 9.803, 15.411], [6.396, 3.413, 12.186], [9.947, 7.958, 19.232], [7.905, 2.979, 13.68], [7.42, 10.796, 16.172], [1.963, 4.222, 16.558], [3.585, 0.896, 15.631], [7.572, 10.435, 11.952], [9.612, 7.693, 17.133], [9.424, 4.09, 15.328], [2.496, 6.839, 18.558], [9.443, 5.475, 17.9], [6.513, 0.52, 17.688]]}, "notes_on_the_results": {"known_limit": "Where our DFT code holds a lanthanide's 4f shell in the core, it uses pslibrary's PAW files with an added f projector. That projector was set by agreement with VASP, so a repeat in VASP isn't wholly independent. "}, "run_times": ["melt and quench of 2 cells with the learned potential PET-MAD, 64 runs (170 atoms): 2,054 to 5,430 s each on 4 vCPUs (AMD EPYC, Intel Xeon).", "r²SCAN relaxation in our DFT code, 128 runs (170 atoms): 115 to 960 s each on 16 vCPUs (AMD EPYC, Intel Xeon).", "HSE06 single point in our DFT code, 4 runs (170 atoms): 704 to 1,156 s each on 16 vCPUs (AMD EPYC, Intel Xeon)."]}